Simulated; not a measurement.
{"material": "amorphous SiO₂/largely crystalline HfO₂ with an oxide layer of 50% Al and 50% Ta, at 10.9×10¹⁴ cations/cm²", "family": "thinner and thicker dipole layers between amorphous silica and largely crystalline hafnia", "design": {"dopant": "Ta", "codopant": "Al", "share": 50, "cations": 12}, "added_cations_1e14_per_cm2": {"Al": 5.44, "Ta": 5.44}, "method": "Learned potentials made this structure. NEP89 quenched the two films, and PET-MAD relaxed them, and then, with every mass set to 25 u, melted the middle of the stack at 5000 K, held it at 3200 K for 4.5 ps, cooled it to 1400 K in 9 ps and then to 100 K, and relaxed it. r²SCAN at 500 eV (PAW, Γ point, dipole correction) then relaxed it for up to 12 steps, towards 0.12 eV/Å. Atoms tagged 0 stayed where the potentials put them, and those tagged 2 moved as one body. The undoped stacks' and crystalline oxides' values were calculated beforehand in the DFT code, with the same PAW files. A threshold shift is the vacuum step of a blank, which is the same stack with a layer of HfO₂, less this stack's. The blank's layer has as many cations as this one. What HSE06 adds to the blank is taken from a blank with eight. No cell was tested for whether bonds still join the silica to the hafnia.", "check_against_measurements": "At this dose the method failed its check. With La, Al and Y, mean shifts from the blank were 0.37 V off, where predicting no shift gives 0.29, though the three came out in the measured order. From the stack with no layer, which wasn't the check's zero, they were 0.20 V off. The measured values were interpolated or scaled from other doses, and the other elements and quantities are unchecked at this one. Measured with Al alone, in other stacks: +40 mV for each 10¹⁴/cm² (Suarez-Segovia et al., IEEE Electron Device Letters), and +0.12 V for 0.56 nm of its oxide (Zheng et al., IEEE Transactions on Electron Devices, 2022). Measured with Ta alone, in other stacks: about +0.1 V from a cap of unknown dose (Sato et al., VLSI Symposium 2008).", "limits": "There is no silicon channel, gate metal or fixed charge, and the layer was put at the interface by hand. The potentials have no explicit long-range electrostatics. PET-MAD's energies favour large dipoles more than r²SCAN's do, so it probably exaggerates differences between layers. The slab's free faces can set its gap. The melt's height is fixed by an assumed volume for each oxide, which the added thickness mostly repeats.", "note": "This is one small glass. Its step scatters from glass to glass by 0.6 to 1.2 V, depending on the layer, so only the mean of many is a prediction. A state's shares are as the DFT code divides it among the atoms, and another division would give other shares.", "zero_of_the_shifts": "The blank only adds HfO₂ to HfO₂, which should shift nothing, yet its vacuum step lies 0.41 ± 0.05 V from that of the stack with no layer, for an unknown cause. So the zero of these shifts is unsure by about that much, and those from the blank were mostly more negative than the measured ones.", "threshold_shift_of_all_cells_V": {"mean": 0.024, "standard_error": 0.073, "cells": 128, "mean_from_the_stack_with_no_layer": 0.434}, "r2SCAN": {"vacuum_step_hafnia_less_silica_eV": -1.353, "slab_gap_eV": 3.749, "highest_filled_state_shares": {"O": 0.93, "Si": 0.0, "Hf": 0.05, "Al": 0.0, "Ta": 0.01}, "lowest_empty_state_shares": {"O": 0.36, "Si": 0.0, "Hf": 0.09, "Al": 0.01, "Ta": 0.55}, "threshold_shift_V": -0.005, "largest_force_left_eV_per_angstrom": 0.845, "dopants": {"Al": {"effective_coordination_number": 4.1, "oxygen_bond_angstrom": 1.787, "share_of_its_oxygens_on_Si": 0.4, "share_of_its_oxygens_on_Hf": 0.3}, "Ta": {"effective_coordination_number": 5.13, "oxygen_bond_angstrom": 1.955, "share_of_its_oxygens_on_Si": 0.3, "share_of_its_oxygens_on_Hf": 0.57}}, "Si_O_Si_bridges": 40, "oxygens_on_one_Si": 16, "O_O_bonds": 0}, "structure_from_the_learned_potentials": {"cell_angstrom": [10.5, 10.5, 30.0], "elements": "O Si O Si O O O Si Si Si Si O O O O O O O Si O O O O O O O O Si Si O O O Si Si Si Si O O O O O Si O Si Si O O Si O O O Si Si Si O O Si O O O O O O O O O O Si Si O O Si O O O O Hf O Hf O Hf O O O O O O O Hf O O O O Hf O Hf Hf Hf Hf Hf O O O O O O O O Hf Hf O O O O O O O O Hf Hf O O Hf O Hf O O Hf O Hf O Hf O O Hf O Hf O Hf Hf O Hf O O O Al O O O O Ta Ta Al O O Al Ta O O Ta O O Al O O O O O O O O Al Ta O O Al Ta O O O", "tags": "111000110111011110001100110111010010110011110001111000000001000001000001122112111111121221121221221122221211112111222112122222222112112122121122111111111111111111111111111111111111", "positions_angstrom": [[0.599, 6.882, 16.62], [1.725, 10.232, 11.864], [7.138, 2.562, 10.023], [8.991, 2.382, 6.3], [5.299, 9.043, 7.199], [9.316, 6.219, 5.214], [0.014, 3.197, 11.122], [10.272, 2.226, 12.429], [4.609, 7.704, 7.782], [0.378, 4.621, 10.447], [4.179, 1.246, 11.958], [0.699, 0.895, 12.277], [9.418, 9.768, 7.561], [3.281, 10.46, 12.455], [7.025, 5.897, 9.826], [0.457, 5.684, 11.706], [4.058, 2.177, 13.363], [3.86, 3.095, 8.087], [1.38, 1.75, 6.659], [6.755, 5.609, 5.206], [6.53, 3.595, 12.621], [4.051, 5.389, 9.619], [10.026, 8.776, 5.213], [5.055, 3.831, 5.947], [5.016, 7.779, 9.352], [8.488, 0.421, 9.973], [8.08, 2.36, 7.654], [3.915, 5.99, 11.148], [6.247, 7.263, 10.315], [7.614, 7.118, 13.854], [10.437, 7.407, 7.411], [3.017, 0.72, 15.865], [5.292, 5.45, 5.88], [2.692, 6.386, 6.231], [2.682, 0.901, 9.396], [8.342, 5.941, 8.84], [2.709, 6.897, 11.618], [9.661, 5.285, 9.549], [0.071, 2.704, 6.572], [8.96, 0.892, 5.595], [1.754, 4.34, 9.578], [0.009, 3.75, 15.085], [5.761, 1.034, 11.842], [8.534, 9.462, 10.68], [9.948, 10.167, 6.063], [8.339, 5.241, 7.399], [8.464, 3.611, 5.381], [7.616, 1.459, 8.984], [7.166, 8.54, 10.733], [0.418, 2.897, 13.784], [3.401, 1.809, 10.607], [4.161, 2.634, 6.565], [5.199, 0.071, 7.714], [8.218, 5.172, 5.78], [0.951, 0.298, 6.06], [2.693, 2.35, 5.893], [10.4, 7.28, 5.781], [2.547, 5.174, 7.324], [3.906, 0.121, 8.692], [9.866, 8.764, 9.971], [8.208, 7.57, 8.68], [5.4, 6.366, 7.247], [3.919, 6.022, 5.197], [6.625, 0.3, 8.421], [1.715, 1.569, 8.222], [1.834, 10.298, 10.23], [4.995, 1.237, 6.588], [9.597, 8.398, 8.411], [3.162, 4.442, 8.652], [3.12, 7.67, 7.125], [1.366, 6.71, 5.379], [9.089, 9.657, 16.641], [1.649, 1.691, 18.274], [1.764, 9.804, 24.799], [1.765, 6.307, 24.804], [2.842, 2.331, 20.811], [4.534, 7.674, 17.625], [1.762, 2.804, 24.8], [4.727, 10.328, 15.044], [6.159, 6.343, 21.148], [4.563, 1.211, 20.515], [8.948, 7.586, 18.903], [10.483, 9.598, 17.411], [2.546, 6.358, 21.282], [8.482, 5.547, 16.62], [4.169, 4.557, 22.79], [6.572, 0.921, 19.589], [9.419, 4.562, 22.789], [2.915, 8.055, 24.375], [0.676, 9.693, 21.217], [5.283, 9.88, 21.228], [9.422, 8.054, 22.79], [1.104, 7.932, 19.461], [2.911, 1.055, 24.372], [6.69, 1.057, 22.986], [9.776, 8.165, 20.571], [0.329, 9.805, 23.27], [5.58, 6.306, 23.274], [2.62, 8.198, 20.775], [6.264, 8.305, 20.489], [9.416, 1.061, 22.787], [1.444, 4.557, 22.985], [9.455, 9.809, 24.738], [9.453, 2.809, 24.74], [10.181, 6.263, 21.119], [9.457, 6.306, 24.746], [9.756, 0.874, 19.767], [7.101, 2.927, 17.73], [1.176, 1.109, 20.358], [9.722, 4.373, 20.343], [6.694, 4.558, 22.984], [3.282, 6.314, 17.012], [8.098, 5.217, 19.187], [8.041, 9.348, 20.868], [4.165, 1.056, 22.79], [7.016, 6.306, 24.803], [4.206, 9.807, 24.747], [8.599, 8.075, 16.3], [5.702, 7.232, 14.468], [8.161, 1.057, 24.372], [7.932, 0.064, 17.334], [4.206, 6.304, 24.743], [8.165, 8.056, 24.374], [1.449, 8.056, 22.984], [2.912, 4.554, 24.374], [7.013, 2.808, 24.801], [6.696, 8.055, 22.986], [5.576, 2.808, 23.273], [7.015, 9.805, 24.8], [8.185, 1.109, 20.797], [0.324, 2.839, 21.195], [5.577, 9.805, 23.275], [4.368, 4.491, 19.681], [2.865, 10.41, 19.857], [0.326, 2.807, 23.271], [4.242, 7.945, 19.662], [8.163, 4.557, 24.373], [1.44, 1.056, 22.983], [2.844, 4.433, 20.783], [0.328, 6.307, 23.274], [2.634, 8.945, 17.54], [6.301, 4.594, 20.097], [4.171, 8.062, 22.793], [4.203, 2.806, 24.742], [3.853, 4.604, 12.02], [1.061, 3.402, 17.976], [6.132, 7.204, 16.347], [5.929, 5.934, 18.434], [4.17, 8.439, 14.849], [1.257, 8.821, 12.443], [3.041, 0.339, 17.658], [7.558, 6.758, 17.869], [1.947, 5.857, 16.022], [8.703, 1.922, 12.496], [8.835, 9.581, 12.265], [7.164, 2.176, 11.725], [8.388, 8.878, 13.928], [10.09, 7.677, 14.044], [9.184, 10.162, 15.089], [6.42, 1.194, 17.559], [6.535, 8.367, 18.562], [1.445, 4.449, 19.352], [8.566, 3.829, 17.277], [1.311, 4.073, 16.262], [8.088, 3.169, 20.71], [5.342, 6.727, 11.604], [10.216, 5.25, 14.618], [4.901, 9.866, 17.062], [2.143, 6.29, 14.301], [5.567, 2.813, 21.197], [5.066, 5.279, 14.539], [1.005, 8.214, 17.718], [4.911, 3.892, 13.339], [9.865, 3.543, 18.43], [9.366, 3.04, 15.93], [9.609, 6.626, 15.544], [1.147, 6.972, 12.906], [4.483, 1.466, 18.376], [6.524, 9.388, 14.251], [5.883, 1.366, 15.766]]}, "structure_after_r2SCAN": {"cell_angstrom": [10.5, 10.5, 30.0], "elements": "O Si O Si O O O Si Si Si Si O O O O O O O Si O O O O O O O O Si Si O O O Si Si Si Si O O O O O Si O Si Si O O Si O O O Si Si Si O O Si O O O O O O O O O O Si Si O O Si O O O O Hf O Hf O Hf O O O O O O O Hf O O O O Hf O Hf Hf Hf Hf Hf O O O O O O O O Hf Hf O O O O O O O O Hf Hf O O Hf O Hf O O Hf O Hf O Hf O O Hf O Hf O Hf Hf O Hf O O O Al O O O O Ta Ta Al O O Al Ta O O Ta O O Al O O O O O O O O Al Ta O O Al Ta O O O", "tags": "111000110111011110001100110111010010110011110001111000000001000001000001122112111111121221121221221122221211112111222112122222222112112122121122111111111111111111111111111111111111", "positions_angstrom": [[0.346, 7.205, 16.343], [1.756, 10.188, 11.798], [7.163, 2.595, 10.021], [8.991, 2.382, 6.3], [5.299, 9.043, 7.199], [9.316, 6.219, 5.214], [0.048, 3.098, 10.936], [10.331, 2.213, 12.298], [4.609, 7.704, 7.782], [0.364, 4.576, 10.36], [4.159, 1.316, 11.824], [0.79, 0.878, 12.299], [9.418, 9.768, 7.561], [3.354, 10.422, 12.327], [7.025, 5.901, 9.838], [0.381, 5.634, 11.607], [3.97, 2.044, 13.289], [3.86, 3.095, 8.087], [1.38, 1.75, 6.659], [6.755, 5.609, 5.206], [6.697, 3.48, 12.899], [4.089, 5.226, 9.736], [10.026, 8.776, 5.213], [5.055, 3.831, 5.947], [4.98, 7.739, 9.359], [8.516, 0.428, 9.871], [8.08, 2.36, 7.654], [3.991, 5.682, 11.329], [6.205, 7.242, 10.328], [7.488, 7.286, 13.794], [10.437, 7.407, 7.411], [2.674, 1.001, 15.426], [5.292, 5.45, 5.88], [2.692, 6.386, 6.231], [2.662, 0.89, 9.358], [8.342, 5.941, 8.84], [2.726, 6.538, 11.75], [9.652, 5.254, 9.49], [0.071, 2.704, 6.572], [8.96, 0.892, 5.595], [1.74, 4.346, 9.515], [-0.085, 4.048, 14.722], [5.743, 1.12, 11.719], [8.502, 9.481, 10.593], [9.948, 10.167, 6.063], [8.339, 5.241, 7.399], [8.464, 3.611, 5.381], [7.607, 1.481, 8.973], [7.135, 8.537, 10.714], [0.453, 3.1, 13.549], [3.324, 1.85, 10.531], [4.161, 2.634, 6.565], [5.199, 0.071, 7.714], [8.218, 5.172, 5.78], [0.951, 0.298, 6.06], [2.693, 2.35, 5.893], [10.4, 7.28, 5.781], [2.547, 5.174, 7.324], [3.906, 0.121, 8.692], [9.862, 8.756, 9.964], [8.208, 7.57, 8.68], [5.4, 6.366, 7.247], [3.919, 6.022, 5.197], [6.625, 0.3, 8.421], [1.715, 1.569, 8.222], [1.815, 10.284, 10.174], [4.995, 1.237, 6.588], [9.597, 8.398, 8.411], [3.162, 4.442, 8.652], [3.12, 7.67, 7.125], [1.366, 6.71, 5.379], [8.832, 10.063, 16.31], [1.327, 2.077, 17.863], [1.445, 10.252, 24.354], [1.446, 6.754, 24.358], [2.522, 2.76, 20.394], [4.3, 8.156, 17.1], [1.444, 3.252, 24.355], [4.4, 10.719, 14.571], [5.803, 6.809, 20.738], [4.235, 1.668, 20.065], [8.669, 8.03, 18.501], [10.216, 10.004, 17.097], [2.32, 6.801, 20.829], [8.277, 5.884, 16.263], [3.85, 5.004, 22.345], [6.266, 1.38, 19.064], [9.1, 5.01, 22.344], [2.596, 8.503, 23.93], [0.365, 10.16, 20.786], [5.001, 10.348, 20.77], [9.104, 8.502, 22.345], [0.859, 8.383, 19.074], [2.593, 1.503, 23.927], [6.371, 1.505, 22.541], [9.512, 8.61, 20.14], [0.01, 10.252, 22.825], [5.261, 6.754, 22.829], [2.409, 8.636, 20.35], [5.957, 8.746, 20.026], [9.097, 1.509, 22.342], [1.125, 5.004, 22.54], [9.137, 10.256, 24.293], [9.135, 3.257, 24.294], [9.932, 6.713, 20.699], [9.138, 6.754, 24.3], [9.443, 1.328, 19.333], [6.816, 3.334, 17.185], [0.865, 1.528, 19.949], [9.425, 4.819, 19.936], [6.375, 5.006, 22.539], [3.04, 6.7, 16.889], [7.837, 5.699, 18.904], [7.742, 9.802, 20.41], [3.847, 1.504, 22.344], [6.698, 6.754, 24.358], [3.888, 10.255, 24.302], [8.374, 8.474, 15.947], [5.502, 7.41, 14.104], [7.842, 1.505, 23.926], [7.602, 0.505, 16.855], [3.888, 6.752, 24.298], [7.847, 8.503, 23.929], [1.13, 8.504, 22.539], [2.593, 5.002, 23.929], [6.694, 3.256, 24.356], [6.378, 8.503, 22.54], [5.257, 3.255, 22.828], [6.696, 10.253, 24.355], [7.878, 1.534, 20.362], [0.013, 3.259, 20.766], [5.258, 10.253, 22.83], [4.085, 4.862, 19.285], [2.578, 10.846, 19.41], [0.008, 3.254, 22.826], [3.99, 8.45, 19.187], [7.845, 5.005, 23.928], [1.122, 1.503, 22.538], [2.548, 4.873, 20.349], [0.01, 6.755, 22.829], [2.393, 9.374, 17.107], [6.016, 5.036, 19.74], [3.852, 8.51, 22.348], [3.884, 3.254, 24.297], [4.216, 4.338, 12.216], [0.725, 3.76, 17.636], [5.935, 7.474, 15.983], [5.686, 6.308, 18.094], [4.044, 8.725, 14.83], [1.367, 8.724, 12.279], [2.749, 0.779, 17.244], [7.3, 7.115, 17.503], [1.739, 6.161, 15.923], [8.772, 1.911, 12.39], [8.805, 9.743, 12.133], [7.193, 2.215, 11.724], [8.18, 9.11, 13.757], [9.956, 7.934, 13.786], [8.977, 10.528, 14.76], [6.077, 1.612, 17.134], [6.268, 8.76, 18.099], [1.108, 4.867, 18.948], [8.325, 4.145, 16.774], [1.092, 4.396, 15.982], [7.782, 3.582, 20.285], [5.328, 6.71, 11.655], [10.144, 5.559, 14.212], [4.711, 10.477, 16.654], [2.113, 6.468, 14.251], [5.283, 3.215, 20.768], [5.143, 5.375, 14.451], [0.769, 8.617, 17.335], [5.136, 3.64, 13.761], [9.527, 3.923, 18.022], [9.17, 3.392, 15.461], [9.375, 6.906, 15.178], [1.03, 6.922, 12.834], [4.139, 1.998, 17.936], [6.298, 9.597, 13.871], [5.43, 2.073, 15.243]]}, "run_times": ["melt and quench of 2 cells with the learned potential PET-MAD, 64 runs (180 atoms): 3,320 to 6,117 s each on 4 vCPUs (AMD EPYC, Intel Xeon).", "r²SCAN relaxation, 128 runs (180 atoms): 128 to 906 s each on 16 vCPUs (AMD EPYC, Intel Xeon).", "HSE06 single point, 4 runs (180 atoms): 454 to 671 s each on 16 vCPUs (AMD EPYC)."]}